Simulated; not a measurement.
{"formula": "Ti3SBr7", "space_group": "P3m1", "property": "relaxed structure and formation energy", "method": {"name": "r²SCAN+U+rVV10 (U = 1.4 eV on Ti)", "program": "dft", "known_error": "On oxides and halides with a U in our tests, it missed measured formation enthalpies by 0.03 eV per atom and volumes by 2% on average. Its competing phases and elements may have used any of our builds. Put on one zero, their energies agreed within 0.13 meV per atom in nine of ten, but about one magnetic run in fifty ended in another state."}, "notes": ["A learned potential took the relaxation's first steps, and DFT finished it. No distortion of lower symmetry was looked for, except any that an order of spins or orbitals brings, so the crystal may be unstable against one.", "The hull is built from a list of measured and predicted phases of these elements, in the same method. Most of those were relaxed by a learned potential and then loosely by DFT, which in a few left the potential's cell as it was.", "The energies of the metals with a U, and of O₂, F₂ and Cl₂, each have a shift that is fitted to measured formation enthalpies.", "A label such as Br1 counts that element's sites, in the structure's order.", "In our tests on five chlorides and bromides, the gap in r²SCAN with a U was up to 1.5 eV too narrow.", "r²SCAN+U+rVV10 can choose the wrong magnetic order, or give one to a crystal that really has none.", "A U can give moments to a compound with one d electron that really has none, as it does the metal SrVO₃, and VO₂, whose ions really pair."], "caution": "Some of these results are doubtful; see the notes after them.", "values": {"formation_energy_eV_per_atom": -1.426, "energy_above_hull_meV_per_atom": 15, "band_gap_eV": 1.21, "gap_is_direct": false, "least_direct_gap_eV": 1.38, "density_g_per_cm3": 4.16, "volume_Å3_per_atom": 26.64, "magnetic_order": "ferromagnetic", "kind_of_order_is_decided_in_this_method": false, "net_moment_μB_per_formula_unit": 3.0, "dimensions_of_bonding": 2, "is_polar": true, "nearest_neighbours_Å": {"Ti–S": 2.42, "Ti–Br": 2.59}, "neighbours": {"Ti": "1 S at 2.42 Å and 5 Br (2 at 2.59, 2 at 2.60 and 1 at 2.72 Å) [TiSBr₅ octahedron, angles 86 to 96°]", "S": "3 Ti at 2.42 Å", "Br1": "3 Ti at 2.72 Å", "Br2": "2 Ti at 2.60 Å (97° apart)", "Br3": "2 Ti at 2.59 Å (86° apart)"}, "shortest_distances_of_other_pairs_Å": {"Ti–Ti": 3.55}, "lowest_mixture_of_other_formulas": [{"formula": "TiBr3", "space_group": "P-1", "share_of_atoms": 0.849, "formation_energy_eV_per_atom": -1.432, "structure_is_from": "the Materials Project"}, {"formula": "Ti2S3", "space_group": "Cc", "share_of_atoms": 0.151, "formation_energy_eV_per_atom": -1.496, "structure_is_by_analogy": true}], "energy_above_that_mixture_meV_per_atom": 15}, "structure": {"cell": {"a": 7.426, "c": 6.135}, "sites": [["Ti", "3d", 0.1591, 0.8409, 0], ["S", "1a", 0, 0, 0.209], ["Br", "1b", "1/3", "2/3", 0.7489], ["Br", "3d", 0.4969, 0.5031, 0.2322], ["Br", "3d", 0.8367, 0.1633, 0.7461]], "relaxed_in": "r²SCAN+U+rVV10 (U = 1.4 eV on Ti)", "before_relaxation": {"source": "a calculated one, made by putting other elements into a structure from the Materials Project or the Crystallography Open Database and relaxing it with the learned potential PET-OMat", "space_group": "P3m1", "cell": {"a": 7.281, "c": 6.738}, "sites": [["Ti", "3d", 0.1469, 0.8531, 0], ["S", "1a", 0, 0, 0.2209], ["Br", "1b", "1/3", "2/3", 0.7839], ["Br", "3d", 0.4988, 0.5012, 0.2066], ["Br", "3d", 0.8361, 0.1639, 0.7603]]}}, "notes_on_the_results": {"notes": ["Opposed spins lay about as low or lower in the rougher runs, and that order may not have been relaxed in the structure by which parallel spins then gained, so the kind of order isn't decided.", "Through its 1 S and 5 Br, Ti shares edges with 4 Ti.", "The strongest bonds, judged by their lengths, form layers, and the shortest contact between those is Br–Br at 3.81 Å.", "The formation energy is relative to Ti's fitted energy, orthorhombic S₈ and solid Br₂.", "Another structure of this formula, one from Alexandria in space group Cm, lies 1 meV per atom above the crystal, which counts as a tie, and has nearly the same volume.", "Occupations of the d shells' natural orbitals, out of 1 for each spin, with U = 1.4 eV on Ti: Ti, majority 0.97, 0.29 × 2, 0.13, 0.11 and minority 0.25, 0.23, 0.09, 0.08, 0.06.", "The electrons with a U may settle in several states, and this is the lowest that a search found in this cell.", "The band gap is indirect, from M to A. Both edges of the gap belong to the majority spin. The least direct gap within one spin lies at A."]}, "run_times": {"relaxation_and_ground_state": ["r²SCAN+U+rVV10 single point, 18 runs: from 8 s (11 atoms, 36 k-points, light settings) to 2.4 min (22 atoms, 24 k-points, spin-polarised, light settings) on 4 vCPUs, summing to 12 min.", "r²SCAN+U+rVV10 single point, 6 runs (spin-polarised): from 10 s (22 atoms, 36 k-points, light settings) to 39 s (22 atoms, 24 k-points, light settings) on 16 vCPUs, summing to 2.1 min.", "r²SCAN+U+rVV10 relaxation, 2 runs (11 atoms, spin-polarised): 34 s (48 k-points, 7 steps) and 71 s (36 k-points, 6 steps) on 4 vCPUs.", "r²SCAN+U+rVV10 relaxation, 7 runs (spin-polarised): from 12 s (11 atoms, 150 k-points, 2 steps) to 9.1 min (22 atoms, 108 k-points, 9 steps) on 16 vCPUs (AMD EPYC), summing to 14 min.", "r²SCAN+U+rVV10 relaxation (22 atoms, 108 k-points, spin-polarised, 2 steps): 5 s on one H100 GPU.", "r²SCAN+U+rVV10 search for the lowest filling of the orbitals (22 atoms, 6 k-points, spin-polarised, light settings): 31 min on 4 vCPUs (Intel Xeon Platinum 8175M).", "r²SCAN+U+rVV10 single point with band energies, 2 runs (11 atoms, 150 k-points, spin-polarised): 24 s (bands at 17 k-points) and 47 s (bands at 148 k-points) on 16 vCPUs (AMD EPYC).", "r²SCAN+U+rVV10 single point with band energies (11 atoms, 150 k-points, bands at 49 k-points, spin-polarised): 3.5 min on 4 vCPUs (Intel Xeon Platinum 8124M).", "Together these used 8.0 vCPU-hours and 5 s of an H100."]}}